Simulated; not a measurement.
{"step": "CH2NH* → CH2N* + H*", "face": "W(110)", "about": "Part of a network of reactions for the thermal atomic layer deposition of W on itself. The slab was cut from the crystal at rev-vdW-DF2's lattice (a = 3.172 Å), and is 6.7 Å thick, with its lowest 50% of atoms held. In rev-vdW-DF2's tests of this slab with Cl, CO and an adatom, a finer k-mesh than the energies' moved an energy of adsorption by up to 0.04 eV (2.1%), a wider cell (where the site was the same) by 0.010 eV (0.5%), and more held layers by 0.02 eV (0.8%), where the percentages are of those energies' mean size.", "method": "Plane-wave PAW DFT in our DFT code. rev-vdW-DF2 made the structures and vibrations, from starts that learned potentials proposed, and r²SCAN+rVV10, optB88-vdW and RPBE are single points on those structures. optB88-vdW is close kin to rev-vdW-DF2, so their agreement shows little, and RPBE has no dispersion, so it binds large fragments too weakly. A star marks what is adsorbed. Each fragment is alone in its cell on a clean face, where a film that grows is crowded and rough. Energies are electronic, with no zero-point energy unless they say so. The slab is W64, with its lowest 32 atoms held, in a cell of 1.14 nm² by 22.5 Å, with a dipole correction. Its k-mesh is 3×3 for structures and 3×3 for energies, which are extrapolated from a Gaussian smearing of 0.2 eV. Each energy had a search for lower electronic states. rev-vdW-DF2's also tested for a magnet, and the other methods have spin only where it found one. Wavenumbers are with the slab held still, so by the reduced mass the stretch of a bond to one of its atoms is too low, by up to about half where that atom is much the lighter. Reactants and products are each at their lowest found, and apart, from runs that aren't among those timed here. Free molecules and solids were relaxed in rev-vdW-DF2 too, in cells and meshes of their own, and each method has one cutoff for them and the slab. Atoms count as bonded within 1.22 times the sum of their covalent radii plus 0.1 Å, and hollows of different stacking aren't told apart.", "search": "The learned potential PET-MAD began 18 scans and 40 guesses with the bonds half made, and refined the lowest, which it also tried at 24 other places. Another learned potential climbed from 32 copies of the lowest tops. DFT tried 3 of the lowest paths, and a lower one may exist. Moves between sites and conformers are taken to be faster than the step. One calculator jumped between all these structures, which is the likely cause of any warning on its trajectory's energy.", "known_errors": ["Against 15 barriers of small molecules on Ru, Rh, Ir and NiAl, derived from measurements (three are those of functionals that match molecular beams, one of them RPBE), the mean absolute error was 0.41 eV (46% of the mean size) in rev-vdW-DF2, 0.50 (55%) in r²SCAN+rVV10, 0.35 (39%) in optB88-vdW and 0.16 (18%) in RPBE. On average rev-vdW-DF2 put the 7 from the gas 0.56 eV (77%) too low, the 5 splittings on the surface 0.29 eV (31%) too low and the 3 recombinations 0.28 eV (22%) too high. In rev-vdW-DF2, 29 differences between them of over 0.2 eV (0.87 on average) were 58% off, and 86% had the right sign. So rev-vdW-DF2 missed our pass mark (0.2 eV and 25%, with differences under 50% off and 85% right in sign). RPBE met it. Trends between faces are barely tested. No measured case had a halogen, a precursor or a large ligand, or was on Mo or a silicide.", "A random 162 steps were searched again on PET-MAD alone, about three times as hard and from another seed. In rev-vdW-DF2 its top was over 0.1 eV lower (about 14% of a typical barrier) in 24, and that much higher in 11. Only 10 of the lower ones were converged saddles that lead to the products, and those were at most 0.5 eV lower.", "As a test of the program alone, VASP made r²SCAN+rVV10 single points on the same structures for 1099 steps of smaller fragments without spin. Its barriers differed from our DFT code's by a mean 0.004 eV (0.6% of their mean size), and by at most 0.03."], "outcome": "The top is a saddle that was converged on DFT's forces, with a negative curvature along its mode. DFT relaxations from its two sides gave the structures before and after it. Those could stop at 0.05 eV/Å, so either may be a shelf and no true minimum.", "top_above_the_reactants_eV": {"rev-vdW-DF2": 1.01, "r²SCAN+rVV10": 1.13, "optB88-vdW": 0.99, "RPBE": 1.0, "range": "0.14 eV, 14% of their mean size (0.14 eV without RPBE)"}, "top_above_the_free_molecule_eV": {"rev-vdW-DF2": -1.81, "r²SCAN+rVV10": -2.05, "optB88-vdW": -1.7, "RPBE": -0.95, "range": "1.10 eV, 68% of their mean size (0.35 eV without RPBE)", "signs": "agree"}, "reaction_energy_eV": {"rev-vdW-DF2": -0.61, "r²SCAN+rVV10": -0.65, "optB88-vdW": -0.65, "RPBE": -0.65, "range": "0.04 eV, 6% of their mean size (0.04 eV without RPBE)", "signs": "agree"}, "rates": {"about": "By transition-state theory, at kT/h over the highest in free energy of the top and the two sides, with no tunnelling, diffusion or count of equivalent paths. Where two fragments meet, a constant is per site, and is to be multiplied by both coverages. The adsorbate's atoms vibrate harmonically on a rigid slab, with imaginary modes and those under 50 cm⁻¹ raised to that, which understates the entropy of what is loosely bound.", "°C": [200, 300, 400], "forward": {"rev-vdW-DF2_zero_point_change_to_the_top_eV": -0.13, "rev-vdW-DF2_prefactor_over_the_top_at_300_°C_per_s": "1.2e+13", "log10_rate_constant_per_s": {"rev-vdW-DF2": [3.6, 5.3, 6.6], "r²SCAN+rVV10": [2.4, 4.3, 5.7], "optB88-vdW": [3.9, 5.5, 6.7], "RPBE": [3.7, 5.4, 6.6], "range": [1.5, 1.2, 1.0], "range_without_RPBE": [1.5, 1.2, 1.0]}}, "backward": {"rev-vdW-DF2_zero_point_change_to_the_top_eV": -0.04, "rev-vdW-DF2_prefactor_over_the_top_at_300_°C_per_s": "1.1e+13", "log10_rate_constant_per_s": {"rev-vdW-DF2": [-3.8, -0.8, 1.3], "r²SCAN+rVV10": [-5.5, -2.2, 0.1], "optB88-vdW": [-4.0, -1.0, 1.2], "RPBE": [-4.2, -1.1, 1.0], "range": [1.7, 1.4, 1.2], "range_without_RPBE": [1.7, 1.4, 1.2]}}, "from_the_gas": {"about": "Of an ideal gas that is trapped at every collision, and then either leaves or takes this step, on 15 sites a nm².", "collisions_per_site_and_s_at_10_Pa": [15000.0, 14000.0, 13000.0], "log10_chance_per_collision": {"rev-vdW-DF2": [0.0, 0.0, 0.0], "r²SCAN+rVV10": [0.0, 0.0, 0.0], "optB88-vdW": [0.0, 0.0, 0.0], "RPBE": [0.0, 0.0, 0.0], "range": [0.0, 0.0, 0.0], "range_without_RPBE": [0.0, 0.0, 0.0]}}}, "in_rev-vdW-DF2": {"apart": {"CH2NH*": "C to 3 W; H to 1 W; N to 2 W", "CH2N*": "C to 1 W; N to 3 W", "H*": "H to 3 W"}, "along_the_path": {"before": {"eV_against_the_top_on_the_structures_mesh": -1.01, "parting_N4–H5_Å": 1.02, "bonded": "C to 3 W; H to 1 W; N to 2 W"}, "top": {"eV_against_the_top_on_the_structures_mesh": 0.0, "parting_N4–H5_Å": 1.4, "bonded": "C to 1 W; N to 3 W; H to 1 W"}, "after": {"eV_against_the_top_on_the_structures_mesh": -1.58, "parting_N4–H5_Å": 2.82, "bonded": "C to 1 W; N to 3 W; H to 2 W"}}, "at_the_top": {"bonds_to_the_slab_Å": {"C1–W(s)": [2.21], "N4–W(s)": [2.07, 2.16, 2.26], "H5–W(s)": [1.85]}, "own_bonds_Å": {"C1–H2": 1.1, "C1–H3": 1.09, "C1–N4": 1.43}, "bader_charge_e": -1.0, "bader_charges_e": {"C1": 0.08, "H2": 0.04, "H3": 0.04, "N4": -1.18, "H5": 0.03}, "work_function_eV": {"clean": 5.02, "with_it": 4.77}, "d_band_centre_of_the_bonded_atoms_when_clean_eV": 0.0, "largest_move_of_a_slab_atom_Å": 0.12, "wavenumbers_cm-1": "1227i 164 253 372 435 480 586 621 892 1093 1110 1407 1611 2970 3054", "structure_Å": "C1 0.00 0.00 2.22; H2 -0.90 -0.03 2.84; H3 0.91 -0.27 2.76; N4 0.12 1.18 1.42; H5 -0.92 2.01 1.83; W(s) -0.30 -0.63 0.12; W(s) 1.51 1.92 0.06; W(s) -1.31 2.01 0.02"}}, "notes": ["No barrier was sought between the gas and its adsorbed state."], "run_times": ["a search for a fragment's poses with the learned potential PET-MAD (69 atoms): 217 s on 16 vCPUs (Intel Xeon).", "a search for a step's saddles with the learned potential PET-MAD (69 atoms): 649 s on 16 vCPUs (Intel Xeon).", "rev-vdW-DF2 search for a saddle and its ends in our DFT code, with the learned potential PET-MAD choosing the steps (69 atoms): 1,437 s on 16 vCPUs (AMD EPYC).", "rev-vdW-DF2 relaxation of a slab in our DFT code (64 atoms): 78 s on 16 vCPUs (Intel Xeon).", "rev-vdW-DF2 single point on a slab in our DFT code, with a search for lower electronic states, 3 runs (64 to 69 atoms): 35 to 776 s each on 16 vCPUs (AMD EPYC, Intel Xeon).", "r²SCAN+rVV10 single point on a slab in our DFT code, with a search for lower electronic states, 2 runs (64 to 69 atoms): 196 to 215 s each on 16 vCPUs (Intel Xeon).", "optB88-vdW single point on a slab in our DFT code, with a search for lower electronic states, 2 runs (64 to 69 atoms): 75 to 180 s each on 16 vCPUs (AMD EPYC, Intel Xeon).", "RPBE single point on a slab in our DFT code, with a search for lower electronic states, 2 runs (64 to 69 atoms): 36 to 63 s each on 16 vCPUs (AMD EPYC, Intel Xeon).", "searches for saddles and their ends with a learned potential, and not DFT (69 atoms): 19 s on one shared H100.", "rev-vdW-DF2 force constants of an adsorbate by finite differences in our DFT code (69 atoms): 841 s on 16 vCPUs (AMD EPYC)."]}